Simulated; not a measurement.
{"formula": "Al2GeS", "space_group": "I-42d", "property": "band gap", "method": {"name": "HSE06, without phonons or spin–orbit coupling, but for the values that name the coupling", "program": "dft", "known_error": "In our tests on 150 semiconductors to which it gave 1 to 4 eV, HSE06 missed the measured gap by 0.3 eV on average, and was up to about 1 eV too narrow in ionic ones."}, "notes": ["HSE06's band edges were sought on its k-mesh, at points where the ground state's bands lie at or near their edges, and where its own levels pointed to a narrower gap. So a place that symmetry doesn't fix is usually taken from those bands, and is only rough.", "Coordinates of k are in the reciprocal axes of the conventional cell."], "values": {"band_gap_eV": 1.77, "gap_type": "indirect", "valence_top_at": "near k = (0.34, 0.34, 0)", "conduction_bottom_at": "near k = (0, 0, 0.92)", "least_direct_gap_eV": 2.14, "least_direct_gap_at": "Γ", "band_gap_with_spin_orbit_eV": 1.76}, "structure": {"cell": {"a": 5.563, "c": 11.317}, "sites": [["Al", "8d", 0.2485, 0.25, 0.125], ["Ge", "4a", 0, 0, 0], ["S", "4b", 0, 0, 0.5]], "relaxed_in": "r²SCAN", "starting_structure": "a calculated one from the Alexandria database"}, "ground_state": {"method": "r²SCAN", "program": "dft", "energy_above_hull_meV_per_atom": 41, "band_gap_eV": 1.49, "magnetic_order": "none"}, "notes_on_the_results": {"notes": ["The gap with spin–orbit coupling is HSE06's, less the 0.01 eV that the coupling takes from the gap in r²SCAN on this structure."]}, "run_times": {"this_property": ["HSE06 single point with band energies (8 atoms, 5×5×5 k-mesh, bands at 6 k-points): 19 s on 16 vCPUs (AMD EPYC).", "r²SCAN+SOC single point with band energies (8 atoms, 75 k-points, with a search for the band edges over many further k-points): 12 s on 16 vCPUs (AMD EPYC).", "Together these used 8.3 vCPU-minutes.", "Of these, the runs added for a study of the band edges with spin–orbit coupling (methods run: r²SCAN+SOC) used 3.2 vCPU-minutes.", "A calculation may also rest on runs that weren't added for it."]}}